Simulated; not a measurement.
{"formula": "CsTi5Se8", "space_group": "C2/m", "property": "band gap", "method": {"name": "HSE06, without phonons or spin–orbit coupling", "program": "dft", "known_error": "In our tests on 44 magnetic insulators of 3d metals, HSE06 missed the measured gap, mostly an edge of absorption, by 0.7 eV on average, and was usually too wide."}, "notes": ["Whether the gap is direct is judged in the zone of the magnetic cell, which is twice as large as the crystal's primitive cell and folds its bands.", "HSE06 can hold up moments and open a false gap in a compound that is really a metal, as many with one d electron or a mixed valence are.", "The remaining notes are on the crystal's structure and ground state.", "Without a U, r²SCAN can turn an insulating sulfide or selenide with moments into a metal, as r²SCAN did GaV₄S₈ in our tests, though most such metals had no gap in HSE06 either.", "r²SCAN can give a metal moments that are too large, or that the real one lacks, and can choose the wrong order."], "caution": "The crystal's structure or ground state is in some doubt; see the notes after the results.", "structure": {"cell": {"a": 19.173, "b": 3.677, "c": 9.28, "beta": 104.27}, "sites": [["Cs", "2a", 0, 0, 0], ["Ti", "2d", 0, 0.5, 0.5], ["Ti", "4i", 0.1563, 0, 0.4971], ["Ti", "4i", 0.2086, 0, 0.8503], ["Se", "4i", 0.0736, 0, 0.6692], ["Se", "4i", 0.2592, 0, 0.3379], ["Se", "4i", 0.336, 0, 0.0045], ["Se", "4i", 0.4104, 0, 0.6707]], "relaxed_in": "r²SCAN", "starting_structure": "a calculated one from the Materials Project"}, "values": {"band_gap_eV": 0.78, "gap_type": "indirect, but nearly direct", "least_direct_gap_eV": 0.81, "sizes_of_the_largest_moments_within_atomic_spheres_μB": {"Ti": 0.82}}, "ground_state": {"method": "r²SCAN", "program": "dft", "energy_above_hull_meV_per_atom": 0, "band_gap_eV": 0.0, "magnetic_order": "antiferromagnetic", "kind_of_order_is_decided_in_this_method": false}, "notes_on_the_results": {"notes": ["The structure was relaxed as a metal's, since r²SCAN leaves it no gap.", "The remaining notes are on the crystal's structure and ground state.", "The magnetic order is undecided, since the lowest states are too close to rank with confidence."]}, "run_times": {"this_property": ["HSE06 single point with band energies, 4 runs (28 atoms, 24 k-points, spin-polarised): from 3.6 min (bands at 5 k-points) to 5.2 min (bands at 15 k-points) on 32 vCPUs (AMD EPYC), summing to 18 min.", "PBEsol+U single point, 2 runs (28 atoms, 5 k-points, spin-polarised): 24 to 30 s each on 4 vCPUs (AMD EPYC).", "PBEsol+U search for the lowest filling of the orbitals (28 atoms, 5 k-points, spin-polarised, light settings): 25 min on 4 vCPUs (AMD EPYC).", "HSE06 single point with band energies, with its SCF unconverged, 2 runs (28 atoms, 24 k-points, bands at 10 k-points, spin-polarised): 7.8 to 17 min each on 32 vCPUs (AMD EPYC).", "Together these used 24 vCPU-hours."]}}